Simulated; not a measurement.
{"formula": "LaPdGaGe2", "space_group": "I-4m2", "property": "band gap", "method": {"name": "HSE06, without phonons or spin–orbit coupling", "program": "dft", "known_error": "In our tests HSE06 closed several narrow gaps, of up to 0.3 eV, and an optical one of 0.75 eV. A zero can also be false where the real crystal has a lower symmetry."}, "structure": {"cell": {"a": 4.398, "c": 10.295}, "sites": [["La", "2a", 0, 0, 0], ["Pd", "2c", 0, 0.5, 0.25], ["Ga", "2d", 0, 0.5, 0.75], ["Ge", "4e", 0, 0, 0.3788]], "relaxed_in": "r²SCAN", "starting_structure": "a calculated one from the Alexandria database"}, "values": {"band_gap_eV": 0.0}, "ground_state": {"method": "r²SCAN", "program": "dft", "energy_above_hull_meV_per_atom": 55, "band_gap_eV": 0.0, "magnetic_order": "none"}, "run_times": {"this_property": ["HSE06 single point with band energies (5 atoms, 147 k-points, bands at 9 k-points): 20 s on 16 vCPUs (AMD EPYC)."]}}